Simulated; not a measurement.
{"material": "amorphous In₅₄Ga₄₆ oxide", "family": "amorphous oxide semiconductors", "design": {"base": "In", "second": "Ga", "second_percent": 46, "third": null, "third_percent": 0, "fourth": null, "fourth_percent": 0}, "nominal_atomic_percent": {"Ga": 18.4, "In": 21.6, "O": 60.0}, "method": "One cell of this glass, which learned potentials quenched from the melt and DFT then relaxed. One cell's values scatter about the glass's. Springs kept the hot anions from pairing. So fast a quench leaves more disorder than a real glass has, and the composition may really crystallise or unmix. VASP then calculated the cells in r²SCAN+rVV10 at one k-point, without spin. A cell counts as relaxed if no force is over 0.15 eV/Å. A learned potential proposes how the ions follow a strain or a field, and directions in which it slides are pinned. That can leave one cell's modulus a fifth too high. The moduli are Voigt's averages, an upper bound. Neighbours are counted within 1.32 times the cation's usual distance to its three nearest anions, and their means are over the cations. The mean bond length averages each kind of bond's median. The formation energy is from the elements' crystals and molecules, whose runs had their own cutoff and k-meshes, with no correction. The electrons' responses are plain r²SCAN's. ε∞ is from our DFT code, by perturbation theory on a 3×3×3 mesh, with the cells as VASP had relaxed them. The ions' part of κ is VASP's, with Born charges from a finite field at one k-point. The spectrum is VASP's, of independent electrons on a 3×3×3 mesh, with the empty bands raised by HSE06's shift. Tauc's line is fitted where α is 30,000 to 200,000 per cm, and no gap is given where it ends well below the cells' lowest transitions. The index is at 633 nm, from our DFT code's ε∞, with that spectrum's dispersion.", "check_against_measurements": {"summary": "Against measurements on dense films and bulk glasses of oxides and oxynitrides, this method's mean error, and its root-mean-square error in a change, were: density 1% low and 5% (45 cases); Young's modulus 18% low and 21% (29 cases); index 1% high and 3% (34 cases); dielectric constant κ 3% low and 37% (76 cases); Tauc gap 13% low and 23% (31 cases, and 1 with no value). Over amorphous materials of all sorts, they were 1% high and 2% for 50 bond lengths, and 1% high and 13% for 53 coordination numbers. No formation energy or thermal conductivity was compared. Those cases had ε∞ from VASP's finite field at one k-point, so the index and κ with our DFT code's ε∞ haven't been compared with measurements.", "properties": {"density": {"bar": "met", "least_change_taken_as_resolved": "12%"}, "Young's modulus": {"bar": "missed, with an error in a change of 21% (23% among films), against a bar of 11% and 64% for predicting no change", "least_change_taken_as_resolved": "26%"}, "refractive index": {"bar": "missed, with an error in a change of 4.1% among films, against a bar of 3.5% and 19% for predicting no change", "least_change_taken_as_resolved": "7%"}, "dielectric constant κ": {"bar": "missed, with an error in a change of 37% (45% among films), against a bar of 15% and 90% for predicting no change", "least_change_taken_as_resolved": "57%"}, "mean bond length": {"bar": "missed, with an error in a change of 2.7% among films, against a bar of 2% and 22% for predicting no change", "least_change_taken_as_resolved": "4%"}, "mean coordination number": {"bar": "missed, with an error in a change of 13% (15% among films), against a bar of 10% and 69% for predicting no change", "least_change_taken_as_resolved": "17%"}}}, "atoms_in_the_cell": {"Ga": 19, "In": 21, "O": 60}, "density_g_per_cm3": 6.192, "youngs_modulus_gpa": 114.581, "mean_coordination": 5.2, "mean_bond_length_angstrom": 2.051, "formation_energy_ev_per_atom": -1.895, "static_dielectric_constant": 14.505, "refractive_index": 2.06, "bulk_modulus_gpa": 99.995, "shear_modulus_gpa": 43.766, "electronic_dielectric_constant": 4.06, "hse06_gap_between_levels_at_gamma_ev": 2.71, "failures": [], "structure_from_the_learned_potential": {"cubic_cell_side_angstrom": 10.83, "positions_angstrom": {"Ga": [[3.192, 2.55, 5.504], [3.894, 4.782, 3.906], [6.403, 2.671, 4.97], [1.239, 10.319, 0.316], [3.05, 7.723, 5.81], [2.464, 3.115, 10.576], [9.462, 9.78, 3.7], [7.859, 8.369, 6.857], [6.389, 8.192, 10.043], [3.76, 10.504, 3.696], [9.079, 1.853, 3.874], [0.226, 8.996, 7.452], [6.151, 6.067, 1.843], [1.042, 7.224, 0.107], [9.196, 9.901, 9.702], [5.175, 3.047, 1.528], [10.774, 6.861, 5.274], [9.852, 1.114, 0.888], [3.22, 8.165, 8.694]], "In": [[1.733, 2.489, 2.562], [7.321, 2.166, 10.425], [5.423, 5.751, 6.516], [4.566, 2.804, 8.149], [9.008, 7.504, 1.712], [10.363, 4.185, 10.538], [6.097, 8.49, 4.2], [4.306, 0.07, 9.891], [6.941, 10.569, 1.779], [9.022, 6.912, 9.375], [0.273, 3.869, 5.5], [0.953, 1.528, 8.385], [8.033, 5.229, 4.388], [0.735, 0.686, 5.204], [5.278, 5.394, 9.9], [3.931, 8.308, 1.074], [8.081, 3.861, 7.586], [2.174, 5.186, 8.029], [8.524, 0.867, 6.961], [1.311, 8.373, 2.898], [5.189, 10.573, 6.618]], "O": [[7.826, 5.951, 2.511], [0.985, 3.536, 9.082], [3.776, 6.83, 7.357], [4.918, 4.762, 2.336], [6.042, 4.519, 8.18], [9.319, 2.862, 6.171], [10.405, 8.484, 9.095], [4.292, 6.309, 4.818], [3.545, 4.257, 9.531], [2.682, 1.112, 4.187], [4.534, 7.409, 9.986], [3.601, 4.071, 6.74], [4.042, 9.217, 5.158], [4.722, 3.071, 4.394], [6.703, 6.523, 0.131], [6.288, 1.627, 1.418], [5.563, 10.498, 3.438], [8.456, 2.139, 8.66], [6.575, 1.476, 6.316], [0.708, 5.595, 6.628], [5.653, 1.465, 9.254], [2.732, 1.526, 9.531], [2.713, 9.522, 10.352], [1.421, 2.317, 6.387], [9.168, 4.967, 8.935], [0.301, 8.815, 0.938], [2.91, 9.681, 2.309], [4.597, 9.516, 8.327], [6.864, 4.319, 5.823], [1.209, 3.786, 0.929], [7.168, 7.47, 8.393], [10.032, 5.36, 4.504], [7.709, 3.027, 3.71], [0.832, 0.917, 1.406], [10.235, 6.286, 0.317], [7.091, 6.962, 5.524], [1.894, 6.852, 9.369], [0.03, 2.362, 3.901], [9.781, 8.064, 6.374], [3.873, 1.319, 6.773], [8.34, 9.923, 8.04], [5.632, 9.609, 0.266], [6.122, 3.859, 0.161], [2.271, 7.047, 1.488], [6.818, 9.523, 5.89], [5.342, 7.6, 2.454], [0.121, 0.029, 7.148], [8.294, 8.458, 10.704], [9.173, 2.792, 0.603], [2.289, 3.89, 4.151], [7.88, 9.017, 2.897], [2.016, 8.683, 7.221], [9.033, 0.541, 2.516], [9.167, 0.329, 5.025], [0.469, 10.015, 3.917], [8.316, 0.233, 0.069], [1.637, 7.368, 4.706], [10.095, 7.854, 3.471], [3.466, 2.452, 1.262], [10.757, 0.27, 9.947]]}}, "structure_relaxed_by_dft": {"cubic_cell_side_angstrom": 10.799, "positions_angstrom": {"Ga": [[3.167, 2.536, 5.498], [3.885, 4.791, 3.943], [6.362, 2.648, 4.959], [1.253, 10.309, 0.334], [3.062, 7.691, 5.789], [2.457, 3.116, 10.552], [9.433, 9.74, 3.694], [7.857, 8.341, 6.808], [6.331, 8.202, 9.96], [3.748, 10.491, 3.673], [9.04, 1.855, 3.908], [0.24, 8.948, 7.455], [6.154, 6.018, 1.785], [0.992, 7.253, 0.057], [9.182, 9.87, 9.692], [5.159, 3.037, 1.58], [10.737, 6.837, 5.231], [9.819, 1.126, 0.904], [3.215, 8.147, 8.684]], "In": [[1.722, 2.513, 2.563], [7.307, 2.191, 10.4], [5.482, 5.801, 6.537], [4.58, 2.798, 8.103], [8.973, 7.492, 1.702], [10.334, 4.192, 10.51], [6.069, 8.452, 4.173], [4.308, 0.09, 9.897], [6.931, 10.533, 1.767], [8.92, 6.88, 9.362], [0.285, 3.861, 5.469], [0.949, 1.517, 8.377], [8.003, 5.181, 4.343], [0.728, 0.67, 5.202], [5.27, 5.371, 9.865], [3.916, 8.268, 1.072], [8.073, 3.833, 7.537], [2.176, 5.163, 7.995], [8.509, 0.833, 6.961], [1.304, 8.34, 2.884], [5.176, 10.53, 6.611]], "O": [[7.824, 5.917, 2.477], [0.986, 3.524, 9.065], [3.792, 6.81, 7.352], [4.904, 4.757, 2.367], [6.06, 4.493, 8.167], [9.268, 2.837, 6.085], [10.388, 8.415, 9.098], [4.325, 6.333, 4.827], [3.55, 4.234, 9.494], [2.66, 1.118, 4.178], [4.512, 7.367, 9.973], [3.603, 4.06, 6.704], [4.036, 9.201, 5.14], [4.686, 3.037, 4.357], [6.729, 6.512, 0.078], [6.227, 1.591, 1.374], [5.557, 10.481, 3.425], [8.474, 2.129, 8.634], [6.554, 1.475, 6.333], [0.708, 5.585, 6.602], [5.656, 1.478, 9.23], [2.716, 1.497, 9.538], [2.698, 9.478, 10.298], [1.402, 2.308, 6.39], [9.151, 4.951, 8.879], [0.256, 8.822, 0.954], [2.895, 9.67, 2.274], [4.644, 9.48, 8.345], [6.82, 4.306, 5.792], [1.199, 3.808, 0.941], [7.097, 7.427, 8.317], [9.998, 5.322, 4.467], [7.645, 3.003, 3.663], [0.835, 0.945, 1.412], [10.172, 6.279, 0.309], [7.115, 6.939, 5.492], [1.886, 6.822, 9.319], [0.032, 2.348, 3.89], [9.763, 8.044, 6.353], [3.85, 1.295, 6.769], [8.305, 9.864, 8.034], [5.598, 9.589, 0.276], [6.121, 3.889, 0.222], [2.23, 7.039, 1.452], [6.801, 9.501, 5.853], [5.344, 7.558, 2.419], [0.104, 0.016, 7.15], [8.241, 8.461, 10.661], [9.139, 2.813, 0.618], [2.263, 3.905, 4.16], [7.847, 8.973, 2.886], [2.039, 8.682, 7.198], [9.002, 0.536, 2.53], [9.139, 0.301, 5.031], [0.48, 9.976, 3.905], [8.287, 0.254, 0.071], [1.653, 7.325, 4.677], [10.061, 7.812, 3.475], [3.449, 2.442, 1.277], [10.732, 0.269, 9.921]]}}, "run_times": ["r²SCAN response to a field in our DFT code, 4 runs (100 atoms): 26 to 30 s each on one H100."]}